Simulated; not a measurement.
{"film": "porous organosilicate glass (SiCOH) with two methyl groups to three Si", "guest": "Al", "method": "Plane-wave PAW DFT in our DFT code, at Γ, in fixed periodic cells with one added atom of the guest. Many starts were proposed by a learned potential, and r²SCAN found every structure here, with a cutoff of 330 eV, coarse grids and a held total spin. Energies are single points at those structures, with a free spin and the program's search for lower electronic states, in r²SCAN, r²SCAN+rVV10 and PBEsol at 570 eV, and in HSE06 and DD-PBE0 at 510 eV. (The cutoffs are smooth, and the program's warnings quote their upper ends, 10% higher.) Another method may prefer another site, spin or path than r²SCAN's. DD-PBE0 is PBE0 with 1/ε∞ of exact exchange, here 0.54. A full shell with a wide gap was tested for a magnetic state only in r²SCAN. There is no spin–orbit coupling, and no thermal or zero-point term. A cell's highest filled and lowest empty Kohn–Sham levels are given where they lie at the guest, shifted for its images, which can put them outside the gap.", "cells": "The film is modelled by 5 periodic cells, with no surface, which were chosen from 12 for a low energy and a wide gap. Each was built from chosen groups, with no dangling bond, by Wooten, Winer and Weaire's bond switching on our own rough springs, at a chosen 1.12 g/cm³ and around a pore about 1 nm wide, so its chemistry is assumed, and a deposited film has more defects. The learned potential PET-MAD-S 1.6 then relaxed each, with or without a brief anneal, and kept whichever of 50 or more local disturbances lowered it, and r²SCAN+rVV10 relaxed it to zero stress. This record uses 3 of them.", "check_against_measurements": "We found no measured energy of solution or charge level to check these against. Ten ions' bonds in silica, two silicate glasses and As₂Se₃ were a mean of 3.7% from those in X-ray absorption, and mostly too long, which missed our mark of 3%. The measured ions have compensating charges nearby, which these lack, and six are in a glass of another composition.", "known_errors": "Cells scatter by a median 0.14 eV, and in 10 trials another seed's first search moved the stablest energy by a mean of 0.15 eV (each about 6% of a typical one), and at worst by 0.65 eV. In cells four times as large, 9 energies at charge +1 moved by a mean of 0.02 eV (about 1%), 16 at +2 by 0.10 eV (2%), and 10 at higher charges by 0.25 eV (5%), and at worst by 0.53 eV. About a tenth of charged sites have a potential that is centred away from the guest, and can be further off. VASP's r²SCAN, at the same structures, differed from 21 energies of solution by a mean of 0.04 eV (1.5%). A search twice as hard found a site over 0.1 eV lower for 16 of 81 charges, and ended that much higher for 3. Real films have rarer and deeper sites, and other defects, than a few small cells do, and their density may differ.", "film_alone": {"atoms_in_a_cell": {"Si": 27, "C": 18, "O": 45, "H": 54}, "density_g_per_cm3": 1.29, "r²SCAN_permittivity_at_Γ_as_a_median_of_three_cells": {"static": 2.59, "optical": 1.85}, "gap_at_Γ_eV": {"r²SCAN": 6.39, "r²SCAN+rVV10": 6.26, "PBEsol": 5.65, "HSE06": 7.02, "DD-PBE0": 10.24}}, "definitions": "An energy of solution is that of moving one atom from its own crystal (fcc Al, relaxed in each semilocal method on a dense mesh), or from the vacuum, to the lowest site found in a cell. Any electrons go to or from the middle of that method's gap. A real contact sets another Fermi level, and each eV higher adds the charge × 1 eV, so a negative energy needn't mean that the metal dissolves. A charge is the whole cell's, and needn't be the guest's oxidation state. Its images are corrected by Kumagai and Oba's scheme. Charges from 0 to +2 were tried. A learned potential relaxed over 100 starts in a cell, in its voids and its bonds, and at each charge r²SCAN relaxed the lowest few and some others. The guest replaces no atom, so a slow reaction with the film could end lower. A charge has values only if r²SCAN leaves no loose electron, hole or spin in the film in at least half of the cells, though the film's own bonds may take up or give a pair of electrons. A level under 0 or over the gap lies in a band. Two of the film's atoms count as bonded up to 0.33 Å over their covalent radii's sum, unless both are Si, Ge, B or P and they share two or more N, O or C neighbours. A bond is listed as broken or made only if their distance also changes by over 0.5 Å, and a metal's contacts with metals, Si or Ge aren't listed.", "stablest_charge_at_mid-gap": {"r²SCAN": "+1", "r²SCAN+rVV10": "+1", "PBEsol": "+1", "HSE06": "+1", "DD-PBE0": "+1"}, "its_mean_energy_of_solution_eV": {"from_its_crystal": {"r²SCAN": 0.84, "r²SCAN+rVV10": 0.77, "PBEsol": 0.95}, "from_the_free_atom": {"r²SCAN": -2.75, "r²SCAN+rVV10": -2.97, "PBEsol": -2.86, "HSE06": -2.91, "DD-PBE0": -3.53}}, "references'_moments_μB": {"the_free_atom": 1.0}, "mean_charge_levels_over_the_valence_edge_eV": {"r²SCAN": {"+2/+1": 0.28, "+1/0": 4.49}, "r²SCAN+rVV10": {"+2/+1": 0.33, "+1/0": 4.49}, "PBEsol": {"+2/+1": 0.12, "+1/0": 4.18}, "HSE06": {"+2/+1": 0.95, "+1/0": 5.24}, "DD-PBE0": {"+2/+1": 3.02, "+1/0": 7.51}}, "methods_agree_on": {"the_stablest_charge": true, "the_sign_from_its_crystal": true, "the_sign_from_the_free_atom": true}, "by_charge": {"0": {"mean_from_its_crystal_eV": {"r²SCAN": 2.13, "r²SCAN+rVV10": 2.13, "PBEsol": 2.31}, "mean_from_the_free_atom_eV": {"r²SCAN": -1.46, "r²SCAN+rVV10": -1.61, "PBEsol": -1.5, "HSE06": -1.18, "DD-PBE0": -1.14}, "r²SCAN_lowest_sites": {"cell 1": {"from_its_crystal_eV": 2.12, "film's_bonds_changed": {"broken": {"Si–O": 2}, "made": {"Si–Si": 1}}, "neighbours_Å": "O 1.72, O 1.73, O 2.08", "cell's_moment_μB": 1.0, "guest's_Hirshfeld_moment_μB": 0.69, "highest_filled_level": {"over_the_film's_valence_edge_eV": 3.39, "share_on_the_guest": 0.62}, "lowest_empty_level": {"over_the_film's_valence_edge_eV": 5.7, "share_on_the_guest": 0.45}, "atoms_within_3.6_Å_of_the_guest_xyz": "O 0.32 0.82 1.48; O -1.26 0.68 -0.96; O 1.65 0.82 -0.98; O 2.75 -1.02 0.45; Si -1.47 1.98 -1.88; Si 3.09 0.38 -0.23; Si 0.48 0.83 3.07; H -1.04 -2.29 -2.01; Si 1.47 1.89 -2.28; O 0.04 2.60 -2.17"}, "cell 2": {"from_its_crystal_eV": 2.05, "film's_bonds_changed": {"broken": {"Si–O": 2}}, "neighbours_Å": "O 1.71, O 1.72, O 1.98, Si 2.44", "guest's_Bader_charge_e": 2.45, "cell's_moment_μB": 1.0, "guest's_Hirshfeld_moment_μB": 0.09, "highest_filled_level": {"over_the_film's_valence_edge_eV": 3.36, "share_on_the_guest": 0.11}, "lowest_empty_level": {"over_the_film's_valence_edge_eV": 5.46, "share_on_the_guest": 0.11}, "atoms_within_3.6_Å_of_the_guest_xyz": "O -1.41 0.33 0.91; O 0.25 1.17 -1.23; O -0.55 -1.71 -0.81; Si 2.04 -1.04 0.85; O 1.65 -2.62 0.37; Si -2.12 -1.83 -1.43; Si 1.16 2.38 -1.74; Si 0.43 -3.11 -0.55; H -1.89 2.40 -1.04; O -2.48 -0.42 -2.07; Si -2.49 0.41 2.09"}, "cell 3": {"from_its_crystal_eV": 2.22, "film's_bonds_changed": {"broken": {"C–H": 1}}, "neighbours_Å": "H 1.60, C 1.99, O 2.07", "guest's_Bader_charge_e": 1.65, "cell's_moment_μB": 1.0, "guest's_Hirshfeld_moment_μB": 0.62, "highest_filled_level": {"over_the_film's_valence_edge_eV": 3.9, "share_on_the_guest": 0.51}, "lowest_empty_level": {"over_the_film's_valence_edge_eV": 6.03, "share_on_the_guest": 0.38}, "atoms_within_3.6_Å_of_the_guest_xyz": "H -0.72 0.46 -1.35; C -0.79 -1.47 1.07; O 1.71 -0.81 -0.85; H 0.01 -2.22 1.18; H -0.96 -1.09 2.09; O -0.01 -2.40 -1.97; Si 3.13 -0.42 -0.01; Si 1.42 -1.73 -2.23; H 2.63 1.87 0.75; Si -2.30 -2.40 0.64; O 2.93 -1.17 1.41; H 0.56 2.17 2.69"}}}, "+1": {"mean_from_its_crystal_eV": {"r²SCAN": 0.84, "r²SCAN+rVV10": 0.77, "PBEsol": 0.95}, "mean_from_the_free_atom_eV": {"r²SCAN": -2.75, "r²SCAN+rVV10": -2.97, "PBEsol": -2.86, "HSE06": -2.91, "DD-PBE0": -3.53}, "r²SCAN_lowest_sites": {"cell 1": {"from_its_crystal_eV": 0.76, "charge_correction_in_that_eV": 0.53, "film's_bonds_changed": {"broken": {"C–H": 1}}, "neighbours_Å": "H 1.57, O 1.93, O 1.94, C 1.94", "guest's_Bader_charge_e": 2.42, "cell's_moment_μB": 0, "highest_filled_level": {"over_the_film's_valence_edge_eV": -0.85, "share_on_the_guest": 0.1}, "atoms_within_3.6_Å_of_the_guest_xyz": "H -0.61 0.00 -1.45; O -1.01 -1.22 1.11; O 1.16 -1.53 0.19; C 0.53 1.53 1.07; H -0.23 2.31 0.93; H 0.49 1.24 2.12; Si 0.25 -2.31 1.41; Si 2.18 2.28 0.76; Si -2.60 -1.29 1.74; Si 2.61 -2.17 -0.44; O 0.87 -1.97 2.83; O 3.31 1.10 0.83"}, "cell 2": {"from_its_crystal_eV": 0.89, "charge_correction_in_that_eV": 0.5, "film's_bonds_changed": {"broken": {"C–H": 1}}, "neighbours_Å": "H 1.57, O 1.90, O 1.93, C 1.94", "guest's_Bader_charge_e": 2.43, "cell's_moment_μB": 0, "highest_filled_level": {"over_the_film's_valence_edge_eV": -0.86, "share_on_the_guest": 0.1}, "atoms_within_3.6_Å_of_the_guest_xyz": "H 1.18 -0.85 -0.61; O -0.38 -0.93 1.62; O 0.90 1.53 0.75; C -1.57 0.42 -1.07; H -1.24 0.41 -2.12; H -1.95 1.42 -0.86; O 2.14 -0.27 2.07; Si 2.50 1.07 1.24; Si 0.96 -1.22 2.63; Si -2.95 -0.78 -0.84; O -2.67 -1.63 0.53; Si 0.06 3.03 0.93; Si -1.89 -1.70 1.92; O -1.42 2.58 1.36; H 3.21 0.13 -0.94"}, "cell 3": {"from_its_crystal_eV": 0.87, "charge_correction_in_that_eV": 0.5, "film's_bonds_changed": {"broken": {"C–H": 1}}, "neighbours_Å": "H 1.57, O 1.92, O 1.93, C 1.93", "guest's_Bader_charge_e": 2.41, "cell's_moment_μB": 0, "highest_filled_level": {"over_the_film's_valence_edge_eV": -0.85, "share_on_the_guest": 0.1}, "atoms_within_3.6_Å_of_the_guest_xyz": "H -0.36 1.46 -0.45; O -0.10 -1.26 -1.45; O 1.85 -0.28 -0.47; C -0.65 -0.95 1.55; H 0.16 -1.58 1.93; H -0.93 -0.27 2.35; Si 1.54 -1.21 -1.85; Si -2.07 -2.08 1.20; Si -1.34 -2.41 -1.74; Si 3.27 0.12 0.40; O -1.85 -2.79 -0.27; O 2.94 -0.56 1.82; O 1.65 -0.30 -3.15"}}}, "+2": {"mean_from_its_crystal_eV": {"r²SCAN": 3.76, "r²SCAN+rVV10": 3.57, "PBEsol": 3.65}, "mean_from_the_free_atom_eV": {"r²SCAN": 0.17, "r²SCAN+rVV10": -0.16, "PBEsol": -0.16, "HSE06": -0.35, "DD-PBE0": -1.43}, "r²SCAN_lowest_sites": {"cell 1": {"from_its_crystal_eV": 3.62, "charge_correction_in_that_eV": 1.99, "film's_bonds_changed": "none", "neighbours_Å": "O 1.92, O 1.96, O 1.97, O 1.99", "guest's_Bader_charge_e": 1.84, "cell's_moment_μB": 1.0, "guest's_Hirshfeld_moment_μB": 0.72, "highest_filled_level": {"over_the_film's_valence_edge_eV": -0.52, "share_on_the_guest": 0.69}, "lowest_empty_level": {"over_the_film's_valence_edge_eV": 1.99, "share_on_the_guest": 0.59}, "atoms_within_3.6_Å_of_the_guest_xyz": "O -0.04 0.26 1.90; O 1.03 1.20 -1.16; O 1.89 -0.50 0.21; O -1.23 1.53 0.33; Si 2.55 0.82 -0.55; Si -0.91 1.71 1.96; H -2.37 0.15 -2.15; Si -2.09 2.27 -0.95; Si 0.54 -0.77 3.12; Si 2.49 -1.83 1.11; O 1.42 -1.86 2.33; Si 0.52 2.26 -2.41; O -0.88 2.84 -1.89; O 2.96 1.93 0.51"}, "cell 2": {"from_its_crystal_eV": 3.67, "charge_correction_in_that_eV": 2.01, "film's_bonds_changed": "none", "neighbours_Å": "O 1.93, O 1.94, O 1.98, O 1.99", "guest's_Bader_charge_e": 1.84, "cell's_moment_μB": 1.0, "guest's_Hirshfeld_moment_μB": 0.69, "highest_filled_level": {"over_the_film's_valence_edge_eV": -0.26, "share_on_the_guest": 0.67}, "lowest_empty_level": {"over_the_film's_valence_edge_eV": 2.24, "share_on_the_guest": 0.57}, "atoms_within_3.6_Å_of_the_guest_xyz": "O -1.58 1.01 0.43; O 0.63 1.50 -1.05; O 1.97 -0.01 0.17; O -0.07 0.08 1.99; Si 2.27 1.47 -0.57; Si -1.44 1.06 2.12; Si 2.54 -1.54 0.65; Si -2.67 1.57 -0.74; O 1.78 -1.73 2.06; O 1.96 -2.56 -0.42; Si 0.82 -0.92 3.08; Si -0.18 2.74 -1.89; O -1.73 2.32 -1.80; O -3.30 0.27 -1.37"}, "cell 3": {"from_its_crystal_eV": 3.97, "charge_correction_in_that_eV": 2.02, "film's_bonds_changed": "none", "neighbours_Å": "O 1.92, O 1.93, O 1.99, O 2.01", "guest's_Bader_charge_e": 1.84, "cell's_moment_μB": 1.0, "guest's_Hirshfeld_moment_μB": 0.68, "highest_filled_level": {"over_the_film's_valence_edge_eV": -0.43, "share_on_the_guest": 0.65}, "lowest_empty_level": {"over_the_film's_valence_edge_eV": 2.09, "share_on_the_guest": 0.56}, "atoms_within_3.6_Å_of_the_guest_xyz": "O 1.56 0.53 0.99; O -1.59 1.08 -0.13; O -0.94 -0.16 1.75; O 1.00 1.28 -1.19; Si -1.98 1.13 1.51; Si 2.27 1.58 -0.15; O -1.06 1.11 -2.61; Si 0.55 1.21 -2.83; Si -0.52 -1.49 2.71; Si -2.13 1.80 -1.59; O 1.09 -1.36 2.73; Si 2.21 -0.24 2.38; H -2.89 -1.63 -0.38; H 0.90 -1.19 -3.10; O -1.29 2.47 2.04; O -0.98 -2.77 1.89"}}}}, "run_times": ["the guest's starting places, by geometry alone, 3 runs: 13 to 14 s each on 4 vCPUs (AMD EPYC).", "relaxations with a learned potential, and not DFT, 18 runs (145 atoms): 6 to 37 s each on one shared H100.", "relaxations at each charge, in r²SCAN at the searches' cutoff, in our DFT code, 3 runs (145 atoms): 929 to 2,157 s each on 8 vCPUs (AMD EPYC, Intel Xeon).", "single points in r²SCAN, then r²SCAN+rVV10, then PBEsol, with the search for lower states, in our DFT code, 12 runs (144 to 145 atoms): 53 to 461 s each on 8 vCPUs (AMD EPYC, Intel Xeon).", "single points in HSE06, then DD-PBE0, with the search for lower states, in our DFT code, 10 runs (144 to 145 atoms): 16 to 38 s each on one H200.", "relaxations at each charge, in r²SCAN at the searches' cutoff, in our DFT code, 3 runs (145 atoms): 140 to 290 s each on 4 vCPUs (AMD EPYC).", "relaxations of the film with the guest taken out, in r²SCAN at the searches' cutoff, in our DFT code, 3 runs (144 atoms): 325 to 952 s each on 4 vCPUs (AMD EPYC, Intel Xeon).", "single points in r²SCAN, with the search for lower states, in our DFT code, 2 runs (144 atoms): 44 to 230 s each on 8 vCPUs (AMD EPYC, Intel Xeon).", "single points in HSE06, then DD-PBE0, with the search for lower states, in our DFT code, 2 runs (145 atoms): 335 to 1,057 s each on 16 vCPUs (Intel Xeon).", "the free atom in r²SCAN, in our DFT code (1 atoms): 227 s on 8 vCPUs (AMD EPYC).", "the free atom in r²SCAN+rVV10, in our DFT code (1 atoms): 298 s on 8 vCPUs (AMD EPYC).", "the free atom in PBEsol, in our DFT code (1 atoms): 52 s on 8 vCPUs (AMD EPYC).", "the free atom in HSE06, in our DFT code (1 atoms): 107 s on 8 vCPUs (AMD EPYC).", "the free atom in DD-PBE0, in our DFT code (1 atoms): 148 s on 8 vCPUs (AMD EPYC).", "the guest's own crystal, relaxed in r²SCAN, in our DFT code (1 atoms): 9 s on 8 vCPUs (AMD EPYC).", "the guest's own crystal, relaxed in r²SCAN+rVV10, in our DFT code (1 atoms): 8 s on 8 vCPUs (AMD EPYC).", "the guest's own crystal, relaxed in PBEsol, in our DFT code (1 atoms): 6 s on 8 vCPUs (AMD EPYC)."]}